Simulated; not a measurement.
{"formula": "TaV2Rh", "space_group": "P4_2/mmc", "property": "plasma frequency and Fermi velocity", "method": {"name": "r²SCAN", "program": "The DFT code and BoltzTraP2 26.3.1", "known_error": "In our tests on 28 metals, its plasma frequencies missed the measured ones by 13% in the median and were mostly too high, most of all in the magnets Fe and FeSn, at 1.7 and 2.6 times the measured."}, "notes": ["BoltzTraP2 interpolated the bands from 180 irreducible k-points. The sums over the Fermi surface are at 300 K, without spin–orbit coupling. The plasma frequency is Drude's, unscreened. All electrons are taken to have one mean free path λ, which isn't calculated. Correlations that make electrons heavier are left out."], "structure": {"cell": {"a": 4.842, "c": 5.021}, "sites": [["Ta", "2e", 0, 0, 0.25], ["V", "4k", 0.2517, 0.5, 0.5], ["Rh", "2c", 0, 0.5, 0]], "relaxed_in": "r²SCAN", "starting_structure": "a calculated one from the Open Quantum Materials Database"}, "values": {"plasma_frequency_eV": 3.47, "rms_fermi_velocity_1e5_m_per_s": 3.54, "resistivity_times_mean_free_path_1e-16_ohm_m2": 15.1, "lowest_plasma_frequency_eV": 3.4, "highest_plasma_frequency_eV": 3.61, "resistivity_times_mean_free_path_along_best_axis_1e-16_ohm_m2": 13.7, "resistivity_times_mean_free_path_along_worst_axis_1e-16_ohm_m2": 15.9}, "ground_state": {"method": "r²SCAN", "program": "dft", "energy_above_hull_meV_per_atom": 79, "magnetic_order": "none"}, "notes_on_the_results": {"notes": ["The plasma frequency is 3.40 eV in the ab plane and 3.61 along c, with a root mean square of 3.47. On their own k-mesh, these sums have 0.54 states per eV and atom at the Fermi level.", "The resistivity times λ is 15.9 × 10⁻¹⁶ Ω m² in the ab plane and 13.7 along c, with a harmonic mean of 15.1."]}, "run_times": {"this_property": ["r²SCAN single point with band energies, 2 runs (8 atoms, 360 k-points): 20 s (bands at 70 k-points) and 25 s (bands at 180 k-points) on 4 vCPUs (Intel Xeon).", "r²SCAN single point with band energies (8 atoms, 360 k-points, bands at 320 k-points): 19 s on 16 vCPUs (Intel Xeon).", "BoltzTraP2, band interpolation and Boltzmann transport, 2 runs (8 atoms, 8 bands): 3 s (70 irreducible k-points) and 3 s (180 irreducible k-points) on 4 vCPUs (AMD EPYC).", "Together these used 8.5 vCPU-minutes."]}}